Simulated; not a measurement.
{"formula": "YBO3", "space_group": "C2/c", "property": "orbital make-up of the electronic states", "method": {"name": "r²SCAN, with Löwdin's projections of the states", "program": "our DFT code", "known_error": "In our tests on 61 crystals, our DFT code and VASP agreed within 0.05 eV on a centre and 1 point on a share nine times in ten, but another choice of orbitals often changes a share by 10 to 60% of itself, and typically moves a centre by 0.1 eV, or by 0.3 for an early metal's d and 0.7 for a metal's p."}, "notes": ["Our DFT code projects the states on free atoms' orbitals, made orthogonal by Löwdin's method, and our own script averages over energy, so counts and shares are approximate.", "A shell's centre is the mean energy of the middle 80% of its filled states, over all its element's atoms, and its marks are the means around their 10% and 90% points. Its count includes its share of the bonds, so a formally empty shell has one too.", "What a shell has below the lowest energy that is counted, as in the 2s bands of N, O and F, is left out, so its count can be short.", "Energies are from the valence-band top, and states are counted down to −12 eV. A shell may have gaps between its marks, so its centre is a mean and needn't be a level. Weight in a distant band can pull a mark far out, and the centre too.", "The shares of the highest filled and the lowest empty state are means over any states that are degenerate with them. Those within 0.3 eV can differ, since a flatter band nearby can outweigh that state.", "The rest of the states lies in shells that aren't named, such as most elements' outer s, or in no orbital, as between the atoms. Most metals' empty p shells aren't projected on, so their neighbours' counts and shares take in part of that weight.", "The d shell of Y is wide enough to take in part of the neighbours' states, so its weight in the filled states can be too high.", "The remaining notes are on the crystal's structure and ground state.", "The gap in r²SCAN is typically 20 to 30% too narrow, by our tests."], "structure": {"cell": {"a": 11.325, "b": 6.55, "c": 9.562, "beta": 112.83}, "sites": [["Y", "4c", 0.25, 0.25, 0], ["Y", "8f", 0.0856, 0.2438, 0.4993], ["B", "4e", 0, 0.8235, 0.25], ["B", "8f", 0.1197, 0.4626, 0.2468], ["O", "4e", 0, 0.3662, 0.25], ["O", "8f", 0.0482, 0.0667, 0.8915], ["O", "8f", 0.1078, 0.309, 0.748], ["O", "8f", 0.1256, 0.4083, 0.1029], ["O", "8f", 0.2222, 0.4075, 0.388]], "relaxed_in": "r²SCAN", "starting_structure": "a calculated one from the Open Quantum Materials Database"}, "values": {"filled_shells": {"Y 4d": {"electrons_per_atom": 1.1, "centre_eV": -2.57, "lower_mark_eV": -5.4, "upper_mark_eV": -0.7}, "B 2p": {"electrons_per_atom": 1.0, "centre_eV": -5.01, "lower_mark_eV": -7.1, "upper_mark_eV": -2.7}, "O 2p": {"electrons_per_atom": 4.9, "centre_eV": -2.39, "lower_mark_eV": -6.0, "upper_mark_eV": -0.5}}, "shares_within_0.3_eV_of_the_valence_band_top_percent": {"O 2p": 96, "Y 4d": 2, "the rest": 2}, "shares_within_0.3_eV_of_the_conduction_band_bottom_percent": {"Y 4d": 84, "O 2p": 10, "B 2p": 1, "the rest": 5}, "shares_of_the_highest_filled_state_percent": {"O 2p": 97, "Y 4d": 1, "the rest": 1}, "shares_of_the_lowest_empty_state_percent": {"Y 4d": 83, "O 2p": 10, "the rest": 6}}, "ground_state": {"method": "r²SCAN", "program": "our DFT code", "energy_above_hull_meV_per_atom": 0, "magnetic_order": "none"}, "run_times": {"this_property": ["Our DFT code, r²SCAN single point with density of states (30 atoms, 75 k-points, 700-point k-mesh for the density of states): 51 s on 16 vCPUs (AMD EPYC)."]}}